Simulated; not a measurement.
{"formula": "BaAgP", "space_group": "P-6m2", "property": "orbital make-up of the electronic states", "method": {"name": "r²SCAN+rVV10, with Löwdin's projections of the states", "program": "our DFT code", "known_error": "In our tests on 61 crystals, our DFT code and VASP agreed within 0.05 eV on a centre and 1 point on a share nine times in ten, but another choice of orbitals often changes a share by 10 to 60% of itself, and typically moves a centre by 0.1 eV, or by 0.3 for an early metal's d and 0.7 for a metal's p."}, "notes": ["Our DFT code projects the states on free atoms' orbitals, made orthogonal by Löwdin's method, and our own script averages over energy, so counts and shares are approximate.", "A shell's centre is the mean energy of the middle 80% of its filled states, over all its element's atoms, and its marks are the means around their 10% and 90% points. Its count includes its share of the bonds, so a formally empty shell has one too.", "Energies are from the valence-band top, and states are counted down to −12 eV, or −17 for Ba 5p and P 3p. A shell may have gaps between its marks, so its centre is a mean and needn't be a level. Weight in a distant band can pull a mark far out, and the centre too.", "The shares of the highest filled and the lowest empty state are means over any states that are degenerate with them. Those within 0.3 eV can differ, since a flatter band nearby can outweigh that state.", "The rest of the states lies in shells that aren't named, such as most elements' outer s, or in no orbital, as between the atoms. Most metals' empty p shells aren't projected on, so their neighbours' counts and shares take in part of that weight.", "The empty d shell of Ba is projected on for the shares, and not for the counts.", "The d shell of Ba is wide enough to take in part of the neighbours' states, so its weight in the filled states can be too high.", "These states are calculated without spin–orbit coupling, which would split Ba 5p."], "caution": "The crystal's structure or ground state is in some doubt; see the notes after the results.", "structure": {"cell": {"a": 4.443, "c": 4.52}, "sites": [["Ba", "1a", 0, 0, 0], ["Ag", "1d", "1/3", "2/3", 0.5], ["P", "1f", "2/3", "1/3", 0.5]], "relaxed_in": "r²SCAN+rVV10", "starting_structure": "a calculated one from the Alexandria database"}, "values": {"filled_shells": {"Ba 5p": {"electrons_per_atom": 6.0, "centre_eV": -13.91, "lower_mark_eV": -14.2, "upper_mark_eV": -13.3}, "Ag 4d": {"electrons_per_atom": 9.8, "centre_eV": -5.39, "lower_mark_eV": -5.9, "upper_mark_eV": -4.3}, "P 3p": {"electrons_per_atom": 4.6, "centre_eV": -2.54, "lower_mark_eV": -5.7, "upper_mark_eV": -1.2}}, "shares_within_0.3_eV_of_the_valence_band_top_percent": {"P 3p": 69, "Ag 4d": 17, "Ba 5d": 8, "the rest": 6}, "shares_within_0.3_eV_of_the_conduction_band_bottom_percent": {"Ba 5d": 66, "P 3p": 7, "Ag 4d": 1, "the rest": 26}, "shares_of_the_highest_filled_state_percent": {"P 3p": 76, "Ag 4d": 18, "the rest": 6}, "shares_of_the_lowest_empty_state_percent": {"Ba 5d": 57, "P 3p": 12, "the rest": 31}}, "ground_state": {"method": "r²SCAN+rVV10", "program": "our DFT code", "energy_above_hull_meV_per_atom": 21, "magnetic_order": "none"}, "notes_on_the_results": {"notes": ["The highest energy at which Ba 5p holds most of the states is −13.67 eV, and the next band begins 2.65 eV above that.", "The remaining notes are on the crystal's structure and ground state.", "The crystal lies 21 meV per atom above another structure of this formula, a measured one (COD 7209317) in space group P6_3/mmc.", "In r²SCAN+rVV10, a gap as narrow as this crystal's is often half the real one, or less."]}, "run_times": {"this_property": ["Our DFT code, r²SCAN+rVV10 single point with density of states, 2 runs (3 atoms, 448 k-points, 2,700-point k-mesh for the density of states): 16 to 17 s each on 4 vCPUs (AMD EPYC).", "Of these, the runs added for the analysis of the shells (methods run: r²SCAN+rVV10) used 64 vCPU-seconds.", "Of these, the runs added for the analysis of the band edges (methods run: r²SCAN+rVV10) used 68 vCPU-seconds.", "A calculation may also rest on runs that weren't added for it."]}}